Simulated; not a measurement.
{"formula": "In3AsTeSe2", "space_group": "Cm", "property": "effective masses", "method": {"name": "r²SCAN+rVV10 without spin–orbit coupling or phonons, as the bare bands' conductivity masses, averaged over each edge's carriers at 300 K", "program": "The DFT code and BoltzTraP2 26.3.1", "known_error": "In our tests against HSE06 with spin–orbit coupling, r²SCAN's mean masses were 8% off for the electrons of 12 semiconductors and 13% off for the holes of nine, which were mostly too light."}, "notes": ["A carrier's mass is the harmonic mean over directions.", "The distance to the next band is the least at one k-point, among the states within 0.1 eV of the edge.", "Spin–orbit coupling on its heavy atoms can change the masses markedly.", "Coordinates of k are in the reciprocal axes of the conventional cell.", "The remaining notes are on the crystal's structure and ground state.", "Without spin–orbit coupling, a narrow gap in r²SCAN+rVV10 of a compound of Sb, Te, Hg or Tl can be too wide as well as too narrow."], "caution": "Some of these results are doubtful; see the notes after them.", "values": {"electron_mass_mₑ": 0.12, "electron_masses_by_direction_mₑ": {"along b": 0.097, "normal to the ab plane": 0.12, "along a": 0.15}, "electron_density_of_states_mass_mₑ": 0.11, "effective_density_of_conduction_states_at_300_K_per_cm3": 9.5e+17, "conduction_bottom_at": "Γ", "distance_to_the_next_conduction_band_eV": 0.85, "hole_mass_mₑ": 0.75, "hole_masses_by_direction_mₑ": {"along b": 0.3, "at 22° from [101]": 1.8, "at 12° from [10−1]": 11}, "hole_density_of_states_mass_mₑ": 2.5, "effective_density_of_valence_states_at_300_K_per_cm3": 9.8e+19, "valence_top_at": "near k = (0.67, 0, −0.25)", "distance_to_the_next_valence_band_eV": 0.38}, "structure": {"cell": {"a": 13.888, "b": 4.24, "c": 7.481, "beta": 99.71}, "sites": [["In", "2a", 0, 0, 0], ["In", "2a", 0.2327, 0, 0.7731], ["In", "2a", 0.4925, 0, 0.5147], ["As", "2a", 0.4253, 0, 0.8196], ["Te", "2a", 0.9032, 0, 0.3054], ["Se", "2a", 0.1843, 0, 0.0843], ["Se", "2a", 0.683, 0, 0.5559]], "relaxed_in": "r²SCAN+rVV10", "starting_structure": "a calculated one, made by putting other elements into a structure from the Materials Project or the Crystallography Open Database and relaxing it with the learned potential PET-OMat"}, "ground_state": {"method": "r²SCAN+rVV10", "program": "dft", "energy_above_hull_meV_per_atom": 22, "magnetic_order": "none"}, "notes_on_the_results": {"notes": ["HSE06 puts the valence top at Γ, so the holes' masses may differ from these."]}, "run_times": {"this_property": ["r²SCAN+rVV10 single point with band energies, 5 runs (7 atoms, 120 k-points): from 12 s (bands at 80 k-points) to 22 s (bands at 320 k-points) on 16 vCPUs (AMD EPYC), summing to 83 s.", "r²SCAN+rVV10 single point with band energies (7 atoms, 120 k-points, bands at 1 k-point): 20 s on 4 vCPUs (AMD EPYC).", "BoltzTraP2, band interpolation and Boltzmann transport (7 atoms, 3 bands, 549 irreducible k-points): 6 s on 4 vCPUs (AMD EPYC).", "Together these used 24 vCPU-minutes."]}}